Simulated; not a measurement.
{"formula": "HgSe2·2NH3", "space_group": "P-1", "property": "orbital make-up of the electronic states", "method": {"name": "r²SCAN+rVV10, with Löwdin's projections of the states", "program": "our DFT code", "known_error": "In our tests on 61 crystals, our DFT code and VASP agreed within 0.05 eV on a centre and 1 point on a share nine times in ten, but another choice of orbitals often changes a share by 10 to 60% of itself, and typically moves a centre by 0.1 eV, or by 0.3 for an early metal's d and 0.7 for a metal's p."}, "notes": ["Our DFT code projects the states on free atoms' orbitals, made orthogonal by Löwdin's method, and our own script averages over energy, so counts and shares are approximate.", "A shell's centre is the mean energy of the middle 80% of its filled states, over all its element's atoms, and its marks are the means around their 10% and 90% points. Its count includes its share of the bonds, so a formally empty shell has one too.", "What a shell has below the lowest energy that is counted, as in the 2s bands of N, O and F, is left out, so its count can be short.", "Energies are from the valence-band top, and states are counted down to −12 eV, or −17 for Hg 5d. A shell may have gaps between its marks, so its centre is a mean and needn't be a level. Weight in a distant band can pull a mark far out, and the centre too.", "The shares of the highest filled and the lowest empty state are means over any states that are degenerate with them. Those within 0.3 eV can differ, since a flatter band nearby can outweigh that state.", "The rest of the states lies in shells that aren't named, such as most elements' outer s, or in no orbital, as between the atoms. Most metals' empty p shells aren't projected on, so their neighbours' counts and shares take in part of that weight.", "These states are calculated without spin–orbit coupling, which would split Hg 5d and Se 4p.", "The remaining notes are on the crystal's structure and ground state.", "The gap in r²SCAN+rVV10 is typically 20 to 30% too narrow, by our tests."], "values": {"filled_shells": {"Hg 5d": {"electrons_per_atom": 9.9, "centre_eV": -6.82, "lower_mark_eV": -7.4, "upper_mark_eV": -6.1}, "N 2p": {"electrons_per_atom": 4.4, "centre_eV": -5.87, "lower_mark_eV": -8.0, "upper_mark_eV": -2.1}, "H 1s": {"electrons_per_atom": 0.5, "centre_eV": -7.64, "lower_mark_eV": -8.0, "upper_mark_eV": -6.6}, "Se 4p": {"electrons_per_atom": 4.4, "centre_eV": -2.75, "lower_mark_eV": -5.7, "upper_mark_eV": -0.5}}, "shares_within_0.3_eV_of_the_valence_band_top_percent": {"Se 4p": 93, "Hg 5d": 2, "N 2p": 2, "H 1s": 1, "the rest": 2}, "shares_within_0.3_eV_of_the_conduction_band_bottom_percent": {"Se 4p": 57, "H 1s": 11, "Hg 5d": 2, "N 2p": 1, "the rest": 29}, "shares_of_the_highest_filled_state_percent": {"Se 4p": 92, "Hg 5d": 4, "N 2p": 2, "the rest": 2}, "shares_of_the_lowest_empty_state_percent": {"Se 4p": 53, "H 1s": 14, "Hg 5d": 2, "the rest": 31}}, "structure": {"cell": {"a": 4.125, "b": 5.82, "c": 6.386, "alpha": 90.73, "beta": 93.84, "gamma": 108.79}, "sites": [["Hg", "1a", 0, 0, 0], ["N", "2i", 0.1298, 0.7913, 0.6182], ["H", "2i", -0.0032, 0.2171, 0.5257], ["H", "2i", 0.0612, 0.6194, 0.6711], ["H", "2i", 0.3842, 0.8348, 0.5964], ["Se", "2i", 0.4913, 0.3398, 0.8802]], "relaxed_in": "r²SCAN+rVV10", "starting_structure": "a calculated one from the Alexandria database"}, "ground_state": {"method": "r²SCAN+rVV10", "program": "our DFT code", "energy_above_hull_meV_per_atom": 55, "magnetic_order": "none"}, "run_times": {"this_property": ["Our DFT code, r²SCAN+rVV10 single point with density of states (11 atoms, 140 k-points, 1,260-point k-mesh for the density of states): 35 s on 16 vCPUs (Intel Xeon)."]}}